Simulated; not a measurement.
{"formula": "Bi25GaO39", "space_group": "P1", "property": "point defect", "of": {"defect": "O vacancy", "site": ["O", "1a", 0.972, 0.5912, 0.0987]}, "method": {"name": "HSE06 supercell at one k-point, with the atoms held where r²SCAN left them after a search in PBEsol, and corrected for its size", "program": "VASP 6.6.1, with our DFT code for the band gap and the permittivities, and pydefect 0.10.1 for the correction", "known_error": "Seven anion vacancies' levels were 0.5 eV from measured ones on average."}, "notes": ["But for a few atoms, the crystal's cell is nearly 2 copies of a smaller one. The smaller cell's bands and phonon branches are folded into this one's zone, so a gap may be direct, or a state or mode lie at Γ, only by that folding.", "In such a compound of Bi, HSE06's gap may be too wide as well as too narrow, and the levels' depths err with it.", "The remaining notes are on the crystal's structure and ground state.", "With spin–orbit coupling a gap in r²SCAN is usually too narrow, so it needn't be nearer the real one than the gap without."], "caution": "Some of these results are doubtful; see the notes after them.", "structure": {"cell": {"a": 8.879, "b": 8.917, "c": 14.404, "alpha": 90.49, "beta": 90.35, "gamma": 109.78}, "sites": [["Bi", "1a", 0, 0, 0], ["Bi", "1a", -0.0093, 0.3274, 0.5182], ["Bi", "1a", 0.0312, 0.6745, 0.6737], ["Bi", "1a", 0.094, 0.6238, 0.9245], ["Bi", "1a", 0.1637, 0.8296, 0.1884], ["Bi", "1a", 0.2048, 0.1954, 0.3286], ["Bi", "1a", 0.2458, 0.0747, 0.5759], ["Bi", "1a", 0.2575, 0.734, 0.435], ["Bi", "1a", 0.2844, 0.4213, 0.7579], ["Bi", "1a", 0.3459, 0.0473, 0.8391], ["Bi", "1a", 0.3502, 0.3806, 0.0089], ["Bi", "1a", 0.4443, 0.594, 0.237], ["Bi", "1a", 0.4908, 0.8289, 0.6709], ["Bi", "1a", 0.4948, 0.4823, 0.5016], ["Bi", "1a", 0.5032, 0.8379, 0.0175], ["Bi", "1a", 0.5411, 0.1866, 0.167], ["Bi", "1a", 0.593, 0.1214, 0.4161], ["Bi", "1a", 0.6543, 0.3284, 0.6891], ["Bi", "1a", 0.7102, 0.6765, 0.8521], ["Bi", "1a", 0.7547, 0.257, 0.9379], ["Bi", "1a", 0.7982, 0.9295, 0.247], ["Bi", "1a", 0.8206, 0.867, 0.5095], ["Bi", "1a", 0.8438, 0.5477, 0.3373], ["Bi", "1a", 0.9154, 0.0828, 0.7451], ["Bi", "1a", 0.9961, 0.3606, 0.1574], ["Ga", "1a", 0.7668, 0.6047, 0.0902], ["O", "1a", 0.0086, 0.1058, 0.2107], ["O", "1a", 0.0166, 0.6088, 0.4567], ["O", "1a", 0.09, 0.3192, 0.0326], ["O", "1a", 0.1558, 1.0021, 0.7067], ["O", "1a", 0.1846, 0.6669, 0.7815], ["O", "1a", 0.1971, 0.1494, 0.9042], ["O", "1a", 0.211, 0.6635, 0.2725], ["O", "1a", 0.2583, 0.7239, 0.5929], ["O", "1a", 0.2652, 0.8326, 0.9738], ["O", "1a", 0.274, 0.3154, 0.5927], ["O", "1a", 0.2945, 0.357, 0.2209], ["O", "1a", 0.3094, 0.035, 0.2794], ["O", "1a", 0.3195, 0.5284, 0.4202], ["O", "1a", 0.3334, 0.5278, 0.9015], ["O", "1a", 0.3853, 0.6059, 0.0924], ["O", "1a", 0.4484, 0.2858, 0.4044], ["O", "1a", 0.4572, 0.2952, 0.7886], ["O", "1a", 0.4773, 0.9274, 0.148], ["O", "1a", 0.4813, 0.0995, 0.604], ["O", "1a", 0.4893, 0.5909, 0.7082], ["O", "1a", 0.52, 0.1123, 0.9623], ["O", "1a", 0.5749, 0.8025, 0.537], ["O", "1a", 0.652, 0.5077, 0.1947], ["O", "1a", 0.6656, 0.5053, 0.9823], ["O", "1a", 0.6897, 0.6434, 0.404], ["O", "1a", 0.688, 0.1842, 0.2799], ["O", "1a", 0.7022, 0.1613, 0.7723], ["O", "1a", 0.7578, 0.3299, 0.4711], ["O", "1a", 0.7689, 0.2241, 0.0926], ["O", "1a", 0.7829, 0.819, 0.0941], ["O", "1a", 0.7695, 0.8501, 0.7222], ["O", "1a", 0.8127, 0.5292, 0.7844], ["O", "1a", 0.8247, 0.0418, 0.919], ["O", "1a", 0.8202, 0.0214, 0.4028], ["O", "1a", 0.8837, 0.0989, 0.5922], ["O", "1a", 0.9582, 0.7959, 0.2854], ["O", "1a", 0.9575, 0.7942, 0.9038], ["O", "1a", 0.9662, 0.4203, 0.6475], ["O", "1a", 0.972, 0.5912, 0.0987]], "relaxed_in": "r²SCAN", "starting_structure": "a calculated one from the Materials Project"}, "values": {"host_band_gap_eV": 3.42, "stable_charges": [2, 0], "further_charges_may_be_stable": true, "transition_levels": [{"charges": "+2/0", "above_valence_band_eV": 2.75, "below_conduction_band_eV": 0.67}]}, "ground_state": {"method": "r²SCAN", "program": "our DFT code", "energy_above_hull_meV_per_atom": 3, "magnetic_order": "none"}, "notes_on_the_results": {"notes": ["Charges from +2 to 0 were calculated, in a supercell of 130 atoms whose images lie 10.2 Å apart. There, at one mean-value k-point, away from Γ, VASP relaxed seven defect structures with PBEsol, and then, with r²SCAN, the best at each charge that the defect held. A relaxation stops, often at its first step in the second functional, once it is predicted to gain under 4 meV more in the first or 8 meV in the second, and that gain is counted. One that runs out of steps may have up to 50 meV left. The size correction (after Kumagai and Oba) uses a static permittivity of 38 to 48 by axis. Of three sites it is on the one that is lowest at a charge of +2, by 0.02 and 1.25 eV in PBEsol. Its other charges were started only there, and on another site its levels may differ. Of the 39 sites that O has, only three were calculated.", "VASP then ran HSE06 on four of the defect's structures and on the perfect cell, with the atoms held. Those are the states that were stable in r²SCAN or might become so, and the hybrid hasn't tested any other charge. The valence-band top is the perfect cell's highest level, moved by r²SCAN's step from its k-point to the true top, and the gap of 3.4 eV is HSE06's by our DFT code. These values leave out spin–orbit coupling, which narrows the ground state's gap by 0.26 eV.", "As the Fermi level rises through the gap, the defect's charge goes from +2 to 0. (+2/0) lies 2.75 eV above the valence-band top and 0.67 eV below the conduction-band bottom. It takes more than one electron at once (negative U), and there the charge +1 lies 0.35 eV higher. No negative state was found to be stable in the gap.", "Counting from the valence-band top, the study from r²SCAN's energies, in the same gap, has (+2/0) at 2.62 eV.", "At a charge of +2, its nearest Ga (at first 1.87 Å away) moves about 0.75 Å outwards. At a charge of 0, its nearest Ga (at first 1.87 Å away) moves about 0.3 Å inwards.", "No run was made at a negative charge, since the search stops where PBEsol shows no level of the defect's own for more electrons, so such a state isn't ruled out.", "The remaining notes are on the crystal's structure and ground state.", "The ground state's band edges weren't searched for again with spin–orbit coupling, so its gap with that may be too wide.", "Without spin–orbit coupling, a wide gap in r²SCAN of an oxide of Bi is typically within about 10% of the measured edge of absorption."]}, "run_times": {"this_property": ["Our DFT code, r²SCAN single point (65 atoms, 12 k-points): 31 s on 16 vCPUs (AMD EPYC).", "Our DFT code, HSE06 single point with band energies (65 atoms, 6 k-points, bands at 1 k-point): 9.2 min on 32 vCPUs (AMD EPYC).", "Our DFT code, r²SCAN single point with band energies (65 atoms, 18 k-points, bands at 4 k-points): 32 s on 16 vCPUs (AMD EPYC).", "Our DFT code, r²SCAN DFPT Γ-point phonons, permittivity and Born charges with their ground state (65 atoms, 18 k-points, further k-points of its own for the field's response): 2.3 h on 16 vCPUs (AMD EPYC).", "pydefect, finite-size charge corrections, 14 runs: 2 to 9 s each on 4 vCPUs (AMD EPYC), summing to 41 s.", "Its runs, timed or not, include those on the perfect crystal, and the semilocal search for the defect's structures."]}}